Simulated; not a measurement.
{"formula": "LaS", "space_group": "Fm-3m", "property": "relaxed structure and ground state", "method": {"name": "BLYP", "program": "dft", "in_general": "The crystal is relaxed with density functional theory in a plane-wave PAW code, using BLYP, a GGA functional, with spin. DFT starts from a learned potential's guess (PET-MAD or PET-OMat) where that lies near the starting structure, and from the starting structure too where the guess goes far. A few collinear magnetic orders are tried wherever a moment survives, and the relaxation keeps the starting symmetry unless such an order lowers it. All this is at 0 K, for perfectly ordered crystals, without zero-point energy, spin–orbit coupling, a Hubbard U or long-range dispersion forces."}, "structure": {"cell": {"a": 5.991}, "sites": [["La", "4a", 0, 0, 0], ["S", "4b", 0.5, 0.5, 0.5]], "relaxed_in": "BLYP", "starting_structure": "a measured one from the Crystallography Open Database", "before_relaxation": {"space_group": "Fm-3m", "cell": {"a": 5.854}, "sites": [["La", "4a", 0, 0, 0], ["S", "4b", 0.5, 0.5, 0.5]]}}, "values": {"volume_Å3_per_atom": 26.88, "density_g_per_cm3": 5.28, "formation_energy_eV_per_atom": -2.185, "band_gap_eV": 0.0, "magnetic_order": "none"}, "measured": ["Measured at an unlisted temperature: a = 5.854 Å (High Temperature Science 2, 398, 1970; COD 1539531). The relaxed volume is 7.2% larger."], "notes_on_the_results": {"notes": ["Relaxed LaS: space group Fm-3m, 2 atoms in the primitive cell, 26.88 Å³ per atom, 5.28 g/cm³", "Neighbours: La has 6 S at 3.00 Å [LaS₆ octahedron]. S has 6 La at 3.00 Å.", "Formation energy: −2.185 eV per atom, from double hcp La (space group P6_3/mmc) and orthorhombic S₈ (space group Fddd).", "Magnetism: no moments. No lower state came from starting with parallel spins.", "Band gap (BLYP): none, so it is a metal. The density of states at the Fermi level, averaged over about 0.1 eV, is 0.71 per eV per atom."]}, "run_times": {"this_calculation": ["BLYP single point, 4 runs (2 atoms): from 1 s (6×6×6 k-mesh, spin-polarised) to 3 s (1,024 k-points, light settings) on 4 vCPUs (Intel Xeon), summing to 8 s.", "BLYP relaxation, 2 runs (2 atoms): 7 s (16×16×16 k-mesh, 4 steps) and 13 s (12×12×12 k-mesh, 5 steps) on 4 vCPUs (Intel Xeon).", "BLYP single point with band energies (2 atoms, 9×9×9 k-mesh, bands at 145 k-points): 2 s on 4 vCPUs (Intel Xeon).", "Together these used 2.0 vCPU-minutes."]}}